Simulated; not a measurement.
{"formula": "Li4Fe2O5", "space_group": "Cmmm", "property": "band gap", "method": {"name": "HSE06, without phonons or spin–orbit coupling", "program": "dft", "known_error": "In our tests on 44 magnetic insulators of 3d metals, HSE06 missed the measured gap, mostly an edge of absorption, by 0.7 eV on average, and was usually too wide."}, "notes": ["Whether the gap is direct is judged in the zone of the magnetic cell, which is twice as large as the crystal's primitive cell and folds its bands.", "Excitations within a partly filled d shell can absorb light far below this gap.", "The remaining notes are on the crystal's structure and ground state.", "r²SCAN+U can choose the wrong magnetic order, or give one to a crystal that really has none."], "values": {"band_gap_eV": 3.44, "gap_type": "indirect", "least_direct_gap_eV": 3.5, "sizes_of_the_largest_moments_within_atomic_spheres_μB": {"Fe": 3.96}}, "structure": {"cell": {"a": 4.028, "b": 12.453, "c": 4.037}, "sites": [["Li", "2a", 0, 0, 0], ["Li", "2c", 0.5, 0, 0.5], ["Li", "4i", 0, 0.3137, 0], ["Fe", "4j", 0, 0.1582, 0.5], ["O", "2d", 0, 0, 0.5], ["O", "4i", 0, 0.1557, 0], ["O", "4j", 0, 0.3305, 0.5]], "relaxed_in": "r²SCAN+U (U = 2.5 eV on Fe)", "starting_structure": "a calculated one from the Open Quantum Materials Database"}, "ground_state": {"method": "r²SCAN+U", "program": "dft", "energy_above_hull_meV_per_atom": 26, "band_gap_eV": 2.51, "magnetic_order": "antiferromagnetic"}, "run_times": {"this_property": ["HSE06 single point with band energies (22 atoms, 45 k-points, bands at 6 k-points, spin-polarised): 56 s on 16 vCPUs (Intel Xeon)."]}}